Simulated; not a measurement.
{"formula": "Bi4Mg(P2O7)4", "space_group": "P1", "property": "Bader charges", "method": {"name": "r²SCAN, with Bader's analysis of the density", "program": "our DFT code", "known_error": "In our tests on over 100 crystals, our DFT code's and VASP's mean charges of an element differed by 0.01 e in the median, and by about 0.3 e at most, in perchlorates, where our DFT code's match a calculation with all the electrons."}, "notes": ["Sites are numbered by element in the order of the structure's list, and are given only where an element's atoms differ by 0.05 e or more.", "A Bader charge is not an oxidation state: in a salt it's usually smaller, and in an alloy it also counts how the atoms share the space.", "Our own script averages the atoms' charges, and gives any maximum of the density on a bond between two like atoms of a non-metal or metalloid to those atoms.", "Electrons between the atoms, as in an electride, count as an atom's unless the density has a maximum there.", "The values leave out spin–orbit coupling.", "The remaining notes are on the crystal's structure and ground state.", "Without a U, r²SCAN can turn an insulating oxide or halide with moments into a metal.", "r²SCAN can give a metal moments that are too large, or that the real one lacks, and can choose the wrong order."], "caution": "The crystal's structure or ground state is in some doubt; see the notes after the results.", "values": {"mean_charges_e": {"Bi": 2.26, "Mg": 1.78, "P": 3.88, "O": -1.49}, "charges_of_unlike_sites_e": {"Bi1": 2.5, "Bi2": 2.21, "Bi3": 2.18, "Bi4": 2.16, "O1": -1.6, "O2": -1.44, "O3": -1.51, "O4": -1.58, "O5": -1.62, "O6": -1.52, "O7": -1.4, "O8": -1.4, "O9": -1.48, "O10": -1.47, "O11": -1.43, "O12": -1.42, "O13": -1.48, "O14": -1.51, "O15": -1.58, "O16": -1.61, "O17": -1.59, "O18": -1.46, "O19": -1.46, "O20": -1.43, "O21": -1.6, "O22": -1.59, "O23": -1.41, "O24": -1.46, "O25": -1.49, "O26": -1.45, "O27": -1.4, "O28": -1.46}, "mean_basin_volumes_Å3": {"Bi": 17.5, "Mg": 5.1, "P": 2.9, "O": 17.1}}, "structure": {"cell": {"a": 5.155, "b": 8.84, "c": 13.667, "alpha": 75.62, "beta": 88.94, "gamma": 90.65}, "sites": [["Bi", "1a", 0, 0, 0], ["Bi", "1a", 0.037, 0.5827, 0.5247], ["Bi", "1a", 0.5369, 0.1216, 0.4747], ["Bi", "1a", 0.5469, 0.54, 0.9545], ["Mg", "1a", 0.5528, 0.4489, 0.2242], ["P", "1a", 0.0916, 0.3267, 0.3243], ["P", "1a", 0.0339, 0.9099, 0.6192], ["P", "1a", 0.0225, 0.3273, 0.1052], ["P", "1a", 0.0358, 0.7493, 0.8379], ["P", "1a", 0.482, 0.8033, 0.1472], ["P", "1a", 0.5182, 0.7917, 0.3765], ["P", "1a", 0.5133, 0.2063, 0.8597], ["P", "1a", 0.5004, 0.3699, 0.6415], ["O", "1a", 0.0338, 0.8876, 0.7398], ["O", "1a", 0.095, 0.173, 0.0812], ["O", "1a", 0.1358, 0.167, 0.392], ["O", "1a", 0.2864, 0.4509, 0.3341], ["O", "1a", 0.1784, 0.3185, 0.2077], ["O", "1a", 0.133, 0.4692, 0.0295], ["O", "1a", 0.1934, 0.839, 0.1302], ["O", "1a", 0.2296, 0.7847, 0.403], ["O", "1a", 0.3144, 0.9423, 0.5824], ["O", "1a", 0.3214, 0.7149, 0.8567], ["O", "1a", 0.3335, 0.5069, 0.6508], ["O", "1a", 0.3555, 0.0575, 0.9078], ["O", "1a", 0.4201, 0.3512, 0.8885], ["O", "1a", 0.3936, 0.2983, 0.5603], ["O", "1a", 0.4734, 0.2297, 0.7431], ["O", "1a", 0.544, 0.7718, 0.2623], ["O", "1a", 0.5534, 0.6511, 0.1214], ["O", "1a", 0.6405, 0.9473, 0.3762], ["O", "1a", 0.6527, 0.65, 0.4401], ["O", "1a", 0.642, 0.9457, 0.09], ["O", "1a", 0.8106, 0.3722, 0.3247], ["O", "1a", 0.7349, 0.3439, 0.1255], ["O", "1a", 0.8014, 0.1769, 0.8832], ["O", "1a", 0.7893, 0.4076, 0.6331], ["O", "1a", 0.8545, 1.0448, 0.5855], ["O", "1a", 0.8653, 0.6143, 0.8281], ["O", "1a", 0.9062, 0.8133, 0.9233], ["O", "1a", 0.9304, 0.7567, 0.6011]], "relaxed_in": "r²SCAN", "starting_structure": "a calculated one from the Materials Project"}, "ground_state": {"method": "r²SCAN", "program": "our DFT code", "energy_above_hull_meV_per_atom": 102, "magnetic_order": "ferromagnetic", "kind_of_order_is_decided_in_this_method": false}, "notes_on_the_results": {"notes": ["The basins leave out 4% of the cell, where the density is under 0.001 electrons per bohr³.", "The remaining notes are on the crystal's structure and ground state.", "The crystal's relaxation moved far from the starting structure.", "Started from a learned potential's guess instead, DFT relaxes the crystal into another form, with space group P1 and 14.83 Å³ per atom, which is 3 meV per atom lower.", "Another structure of this formula, one from the Materials Project in space group P1 too but with its atoms arranged differently, lies 32 meV per atom below the crystal.", "The magnetic order is undecided, since no order with opposed spins was tried.", "The ground state's Fermi level lies about 0.4 eV below a gap of about 4.4 eV, with 2 holes between them for every 41 atoms. A functional without exact exchange, or a high symmetry, can spread out a carrier that the real crystal traps.", "By the formula's charges, its Bi has a partly filled s shell, so in the real crystal those ions may split into two valences, and have no moments. In our tests the lowest forms of BaBiO₃, SrBiO₃ and BiO₂ had two Bi sites and no moments."]}, "run_times": {"this_property": ["Our DFT code, r²SCAN single point with Bader charges (41 atoms, 150 k-points, spin-polarised): 8.8 min on 16 vCPUs (Intel Xeon)."]}}